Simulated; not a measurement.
{"material": "amorphous B₇₄H₁₈N₈ at 2.446 g/cm³", "family": "covalent amorphous films", "design": {"base": "B", "second": "N", "second_percent": 8, "third": "H", "third_percent": 18, "fourth": null, "fourth_percent": 0, "packing": 102}, "nominal_atomic_percent": {"B": 74.0, "H": 18.0, "N": 8.0}, "method": "One cell of this glass, which learned potentials quenched from the melt and DFT then relaxed. One cell's values scatter about the glass's. Springs hindered gas molecules from forming while it was hot, and where there is Si they also hinder any O from bonding to C or H. The density is an input. So fast a quench leaves far more dangling bonds than a real film has, and the composition may really crystallise or unmix. VASP then calculated the cells in r²SCAN+rVV10 at one k-point, without spin. A cell counts as relaxed if no force is over 0.15 eV/Å. A learned potential proposes how the ions follow a strain or a field, and directions in which it slides are pinned. That can leave one cell's modulus a fifth too high. The moduli are Voigt's averages, an upper bound. Neighbours are counted within 0.4 Å of the sum of their covalent radii but not across four-membered rings, and their means are over the atoms other than hydrogen. The mean bond length averages each kind of bond's median, and leaves out bonds to hydrogen. The formation energy is from the elements' crystals and molecules, whose runs had their own cutoff and k-meshes, with no correction. The electrons' responses are plain r²SCAN's. The spectrum is of independent electrons on a finer mesh, with the empty bands raised by HSE06's shift. The index is at 633 nm, from ε∞ in a finite field, with that spectrum's dispersion. A defect's absorption can pull a cell's index below √ε∞.", "check_against_measurements": {"summary": "Against measurements on deposited films, at their measured densities, this method's mean error, and its root-mean-square error in a change, were: Young's modulus 15% high and 31% (9 cases, and 4 with no value); index 31% high and 76% (10 cases, and 7 with no value); dielectric constant κ 4% low and 23% (13 cases, and 1 with no value). Over amorphous materials of all sorts, they were 1% high and 2% for 50 bond lengths, and 1% high and 13% for 53 coordination numbers. The index did no better than predicting no change. No formation energy or thermal conductivity was compared.", "properties": {"Young's modulus": {"bar": "missed, with an error in a change of 31%, against a bar of 22% and 143% for predicting no change", "least_change_taken_as_resolved": "37%"}, "dielectric constant κ": {"bar": "missed, with an error in a change of 23%, against a bar of 15% and 40% for predicting no change", "least_change_taken_as_resolved": "27%"}, "mean bond length": {"bar": "missed, with an error in a change of 2.7% among films, against a bar of 2% and 22% for predicting no change", "least_change_taken_as_resolved": "4%"}, "mean coordination number": {"bar": "missed, with an error in a change of 13% (15% among films), against a bar of 10% and 69% for predicting no change", "least_change_taken_as_resolved": "17%"}}, "failed": {"refractive index": "an error in a change of 76%, against a bar of 3.5% and 18% for predicting no change"}}, "atoms_in_the_cell": {"B": 83, "H": 20, "N": 9}, "density_g_per_cm3": 2.446, "youngs_modulus_gpa": 338.21, "mean_coordination": 5.674, "mean_bond_length_angstrom": 1.753, "formation_energy_ev_per_atom": 0.06, "pressure_gpa": 12.157, "bulk_modulus_gpa": 213.949, "shear_modulus_gpa": 136.757, "hse06_gap_between_levels_at_gamma_ev": 0.83, "failures": ["It gave no response to a field. Its ε∞ was very uneven or far too large, as a level in the gap can make it, and is left out."], "structure_from_the_learned_potential": {"cubic_cell_side_angstrom": 8.914, "positions_angstrom": {"B": [[6.21, 2.536, 0.179], [8.238, 1.591, 5.547], [7.822, 5.001, 0.579], [0.642, 1.519, 2.403], [5.215, 3.825, 0.992], [2.935, 5.761, 1.055], [5.385, 7.807, 6.83], [6.411, 2.22, 5.985], [5.025, 8.066, 1.224], [4.613, 6.848, 3.735], [7.253, 4.03, 3.078], [7.876, 1.381, 7.28], [0.58, 4.796, 0.343], [2.399, 8.78, 4.301], [3.376, 0.828, 3.235], [4.007, 6.882, 2.012], [7.108, 4.837, 4.662], [8.662, 6.018, 8.437], [3.792, 4.451, 0.294], [4.804, 4.708, 6.273], [6.345, 8.473, 2.19], [6.805, 8.865, 7.573], [2.135, 2.898, 5.766], [2.903, 2.95, 8.567], [0.034, 0.108, 1.803], [6.947, 1.59, 4.375], [5.639, 3.729, 2.721], [1.137, 3.364, 8.647], [2.197, 7.104, 1.951], [5.497, 4.455, 4.328], [1.882, 8.706, 6.925], [0.898, 4.856, 7.602], [7.113, 1.719, 1.394], [7.5, 6.07, 7.191], [6.25, 7.39, 3.519], [4.796, 1.638, 6.637], [0.483, 2.764, 6.23], [1.156, 0.935, 0.683], [5.45, 2.216, 1.72], [5.848, 7.71, 8.652], [2.362, 1.815, 2.13], [1.689, 7.392, 3.636], [6.767, 2.396, 2.947], [2.299, 8.802, 8.644], [8.308, 2.68, 2.22], [0.537, 7.541, 2.408], [5.301, 1.054, 4.953], [1.732, 2.411, 7.329], [5.896, 6.455, 7.541], [8.277, 8.882, 6.273], [6.943, 7.486, 6.407], [4.234, 5.469, 4.649], [6.25, 3.873, 5.817], [6.275, 4.816, 7.315], [7.269, 7.704, 4.775], [1.043, 8.025, 0.807], [6.423, 5.086, 1.647], [3.19, 5.882, 8.28], [0.416, 6.948, 5.521], [6.488, 0.077, 3.881], [8.113, 0.25, 4.501], [7.512, 8.252, 0.102], [8.464, 4.369, 1.98], [5.707, 6.614, 2.166], [0.936, 2.411, 4.668], [2.956, 1.407, 0.469], [5.449, 8.061, 4.947], [6.535, 4.169, 8.848], [3.57, 4.353, 7.434], [5.018, 0.309, 7.699], [0.198, 1.923, 8.416], [7.65, 4.718, 6.231], [1.717, 1.288, 3.692], [7.825, 6.264, 5.456], [4.372, 0.01, 6.086], [2.214, 4.046, 0.978], [4.015, 0.121, 0.141], [4.255, 0.971, 1.659], [3.272, 7.879, 3.163], [0.512, 0.018, 3.493], [3.468, 2.699, 6.814], [6.164, 1.637, 7.682], [8.074, 3.156, 0.498]], "H": [[2.363, 3.962, 5.292], [1.859, 5.798, 1.792], [0.563, 3.359, 4.059], [0.594, 4.593, 5.643], [2.326, 5.718, 6.316], [0.441, 4.862, 2.604], [1.851, 3.621, 3.047], [1.092, 5.55, 4.241], [3.204, 7.988, 0.144], [3.562, 2.131, 4.843], [1.725, 1.126, 7.088], [3.155, 5.065, 4.436], [3.002, 7.519, 5.722], [8.584, 6.744, 2.445], [0.218, 7.785, 7.854], [3.422, 3.653, 2.573], [4.612, 2.509, 3.665], [7.94, 4.005, 4.231], [4.35, 5.912, 5.877], [3.794, 6.788, 7.887]], "N": [[1.418, 6.399, 4.688], [4.214, 1.693, 4.156], [2.918, 8.547, 5.785], [0.618, 8.106, 6.405], [2.295, 5.274, 7.233], [8.839, 7.491, 8.823], [2.486, 3.334, 2.296], [7.5, 0.19, 1.365], [0.104, 4.201, 6.442]]}}, "structure_relaxed_by_dft": {"cubic_cell_side_angstrom": 8.914, "positions_angstrom": {"B": [[6.18, 2.527, 0.197], [8.209, 1.583, 5.631], [7.845, 4.982, 0.814], [0.667, 1.484, 2.447], [5.187, 3.796, 0.979], [2.929, 5.744, 1.028], [5.368, 7.8, 6.77], [6.461, 2.189, 6.027], [5.023, 8.028, 1.203], [4.628, 6.826, 3.735], [7.365, 4.156, 2.792], [7.83, 1.36, 7.359], [0.513, 4.752, 0.372], [2.403, 8.757, 4.333], [3.385, 0.842, 3.296], [3.965, 6.817, 2.018], [7.018, 4.94, 4.657], [8.592, 6.013, 8.517], [3.797, 4.39, 0.247], [4.801, 4.57, 6.152], [6.353, 8.439, 2.194], [6.793, 8.841, 7.588], [2.168, 2.909, 5.718], [2.906, 2.915, 8.552], [0.047, 0.11, 1.849], [6.963, 1.617, 4.386], [5.689, 3.852, 2.753], [1.141, 3.292, 8.683], [2.167, 7.074, 1.945], [5.421, 4.57, 4.404], [1.881, 8.687, 6.962], [0.845, 4.831, 7.641], [7.133, 1.741, 1.409], [7.518, 6.063, 7.222], [6.273, 7.373, 3.513], [4.806, 1.629, 6.653], [0.515, 2.781, 6.17], [1.182, 0.919, 0.727], [5.477, 2.221, 1.758], [5.752, 7.699, 8.64], [2.419, 1.775, 2.149], [1.679, 7.379, 3.663], [6.827, 2.488, 2.972], [2.293, 8.809, 8.67], [8.381, 2.671, 2.2], [0.547, 7.504, 2.421], [5.339, 1.047, 4.95], [1.686, 2.396, 7.335], [5.911, 6.454, 7.528], [8.27, 8.906, 6.348], [6.915, 7.478, 6.399], [4.069, 5.555, 4.781], [6.282, 3.818, 5.826], [6.263, 4.797, 7.315], [7.292, 7.678, 4.746], [1.04, 8.018, 0.841], [6.248, 5.087, 1.604], [3.153, 5.904, 8.288], [0.408, 6.97, 5.549], [6.49, 0.083, 3.932], [8.142, 0.275, 4.565], [7.558, 8.299, 0.118], [8.89, 4.232, 1.949], [5.671, 6.646, 2.14], [0.929, 2.43, 4.618], [2.974, 1.365, 0.466], [5.418, 8.069, 4.927], [6.544, 4.186, 8.885], [3.544, 4.374, 7.425], [4.98, 0.284, 7.674], [0.176, 1.9, 8.504], [7.66, 4.727, 6.188], [1.757, 1.309, 3.704], [7.801, 6.303, 5.508], [4.36, 0.019, 6.072], [2.252, 3.957, 0.982], [4.024, 0.047, 0.125], [4.314, 0.912, 1.659], [3.324, 7.906, 3.182], [0.561, 8.896, 3.557], [3.53, 2.731, 6.727], [6.141, 1.627, 7.708], [7.974, 3.048, 0.437]], "H": [[2.292, 3.996, 5.234], [1.79, 5.792, 1.633], [0.444, 3.353, 4.06], [0.653, 4.649, 5.658], [2.275, 5.699, 6.343], [0.723, 4.772, 2.721], [1.965, 3.624, 3.058], [1.066, 5.537, 4.24], [3.203, 7.933, 0.051], [3.639, 2.196, 4.852], [1.774, 1.153, 7.142], [3.122, 5.024, 4.291], [2.993, 7.5, 5.765], [8.592, 6.703, 2.431], [0.21, 7.748, 7.867], [3.519, 3.59, 2.563], [4.673, 2.508, 3.638], [7.972, 4.644, 3.84], [3.792, 6.222, 5.741], [3.806, 6.721, 7.764]], "N": [[1.383, 6.385, 4.709], [4.259, 1.722, 4.151], [2.901, 8.54, 5.808], [0.606, 8.111, 6.465], [2.246, 5.257, 7.266], [8.815, 7.5, 8.863], [2.57, 3.292, 2.303], [7.504, 0.189, 1.387], [0.124, 4.215, 6.412]]}}, "run_times": ["melt and quenches on learned NEPs in LAMMPS, and an anneal on PET-MAD-S 1.6, 6 runs (112 to 114 atoms): 7,061 to 7,280 s each on 4 vCPUs (AMD EPYC).", "r²SCAN+rVV10 relaxation in VASP, 6 runs (112 to 114 atoms): 571 to 1,601 s each on 16 vCPUs (AMD EPYC, Intel Xeon).", "r²SCAN response to a field in VASP, 2 runs (112 atoms): 939 to 1,487 s each on 16 vCPUs (AMD EPYC).", "r²SCAN+rVV10 force constants in VASP, with no result: 377 s on 16 vCPUs (AMD EPYC).", "r²SCAN+rVV10 elastic constants in VASP, 6 runs (112 to 114 atoms): 494 to 1,246 s each on 16 vCPUs (AMD EPYC, Intel Xeon).", "HSE06 levels in VASP, 4 runs (112 to 114 atoms): 45 to 60 s each on 16 vCPUs (AMD EPYC, Intel Xeon).", "r²SCAN optical spectrum in VASP, 4 runs (112 to 114 atoms): 160 to 330 s each on 16 vCPUs (AMD EPYC, Intel Xeon).", "r²SCAN response to a field in VASP, with no result, 2 runs: 2,132 to 2,172 s each on 16 vCPUs (AMD EPYC, Intel Xeon).", "r²SCAN+rVV10 force constants in VASP (112 atoms): 452 s on 16 vCPUs (Intel Xeon)."]}